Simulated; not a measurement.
{"formula": "Ba2LaCo2TaO8", "space_group": "P2/m", "property": "orbital make-up of the electronic states", "method": {"name": "r²SCAN+U (U = 2.3 eV on Co), with Löwdin's projections of the states", "program": "our DFT code", "known_error": "In our tests on eleven compounds of Cr to Ni, VASP's U, which acts on other orbitals than our DFT code's, gave the d states 1 to 9 points more of the valence edge, in one made the lowest empty state another band's, and moved the d states' centre up by up to 0.4 eV and the anion's p down by up to 0.6 in the five where those were compared, while another choice of orbitals often changes a share by 10 to 60% of itself."}, "notes": ["Our DFT code projects the states on free atoms' orbitals, made orthogonal by Löwdin's method, and our own script averages over energy, so counts and shares are approximate.", "A shell's centre is the mean energy of the middle 80% of its filled states, over all its element's atoms, and its marks are the means around their 10% and 90% points. Its count includes its share of the bonds, so a formally empty shell has one too.", "What a shell has below the lowest energy that is counted, as in the 2s bands of N, O and F, is left out, so its count can be short.", "Energies are from the valence-band top, and states are counted down to −12 eV, or −17 for Ba 5p. A shell may have gaps between its marks, so its centre is a mean and needn't be a level. Weight in a distant band can pull a mark far out, and the centre too.", "The U lowers the filled states of the shell that it acts on and raises the empty ones, so these figures depend on its size.", "The shares of the highest filled and the lowest empty state are means over any states that are degenerate with them. Those within 0.3 eV can differ, since a flatter band nearby can outweigh that state.", "The rest of the states lies in shells that aren't named, such as most elements' outer s, or in no orbital, as between the atoms. Most metals' empty p shells aren't projected on, so their neighbours' counts and shares take in part of that weight.", "The empty d shell of Ba is projected on for the shares, and not for the counts.", "The d shells of Ba and La are wide enough to take in part of the neighbours' states, so their weight in the filled states can be too high.", "The f shell of La is empty in the free atom, so its count is mixed in from other states, and its weight in the filled states depends much on the projection.", "These states are calculated without spin–orbit coupling, which would split Ba 5p and Ta 5d.", "The remaining notes are on the crystal's structure and ground state.", "In our tests on oxides, the gap in r²SCAN with a U missed measured ones by 0.5 eV on average, and was about as often too wide as too narrow.", "r²SCAN+U can choose the wrong magnetic order, or give one to a crystal that really has none.", "With a U, an order of the d orbitals can distort a crystal far more than it really does."], "caution": "The crystal's structure or ground state is in some doubt; see the notes after the results.", "structure": {"cell": {"a": 4.033, "b": 4.026, "c": 11.835, "beta": 90.16}, "sites": [["Ba", "2m", 0.0066, 0, 0.3051], ["La", "1a", 0, 0, 0], ["Co", "2n", 0.4935, 0.5, 0.8459], ["Ta", "1h", 0.5, 0.5, 0.5], ["O", "1f", 0, 0.5, 0.5], ["O", "1g", 0.5, 0, 0.5], ["O", "2m", 0.4975, 0, 0.1308], ["O", "2n", 0.0031, 0.5, 0.8679], ["O", "2n", 0.4951, 0.5, 0.3351]], "relaxed_in": "r²SCAN+U (U = 2.3 eV on Co)", "starting_structure": "a calculated one from the Open Quantum Materials Database"}, "values": {"filled_shells": {"Ba 5p": {"electrons_per_atom": 5.9, "centre_eV": -12.06, "lower_mark_eV": -12.3, "upper_mark_eV": -11.0}, "La 5d": {"electrons_per_atom": 1.2, "centre_eV": -3.4, "lower_mark_eV": -5.3, "upper_mark_eV": -1.8}, "La 4f": {"electrons_per_atom": 0.2, "centre_eV": -2.23, "lower_mark_eV": -4.4, "upper_mark_eV": -1.0}, "Co 3d": {"electrons_per_atom": 7.2, "centre_eV": -3.11, "lower_mark_eV": -5.5, "upper_mark_eV": -0.6}, "Ta 5d": {"electrons_per_atom": 2.3, "centre_eV": -5.33, "lower_mark_eV": -6.8, "upper_mark_eV": -3.6}, "O 2p": {"electrons_per_atom": 5.1, "centre_eV": -3.38, "lower_mark_eV": -5.7, "upper_mark_eV": -1.5}}, "shares_within_0.3_eV_of_the_valence_band_top_percent": {"O 2p": 48, "Co 3d": 47, "La 5d": 1, "Ba 5d": 1, "the rest": 3}, "shares_within_0.3_eV_of_the_conduction_band_bottom_percent": {"Ta 5d": 94, "O 2p": 3, "Ba 5d": 2, "the rest": 1}, "shares_of_the_highest_filled_state_percent": {"O 2p": 54, "Co 3d": 41, "La 5d": 1, "La 4f": 1, "the rest": 3}, "shares_of_the_lowest_empty_state_percent": {"Ta 5d": 97, "Ba 5d": 2}}, "ground_state": {"method": "r²SCAN+U", "program": "our DFT code", "energy_above_hull_meV_per_atom": 16, "magnetic_order": "antiferromagnetic"}, "notes_on_the_results": {"notes": ["The highest energy at which Ba 5p holds most of the states is −11.78 eV, and the next band begins 4.35 eV above that.", "The remaining notes are on the crystal's structure and ground state.", "The crystal's structure is within 0.1 Å of space group P4/mmm.", "The crystal's relaxation began in space group P4/mmm with 14 atoms in the primitive cell, and didn't keep that symmetry.", "The electrons with a U may settle in several states, and this is the lowest that a search found in this cell."]}, "run_times": {"this_property": ["Our DFT code, r²SCAN+U single point with density of states, 2 runs (28 atoms, 75 k-points, 500-point k-mesh for the density of states, spin-polarised): 3.9 to 5.0 min each on 16 vCPUs (AMD EPYC).", "Of these, the runs added for the analysis of the shells (methods run: r²SCAN+U) used 81 vCPU-minutes.", "Of these, the runs added for the analysis of the band edges (methods run: r²SCAN+U) used 63 vCPU-minutes.", "A calculation may also rest on runs that weren't added for it."]}}